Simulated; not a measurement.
{"formula": "CaCu3Pt4O12", "space_group": "Im-3", "property": "Raman spectrum", "method": {"name": "harmonic modes at Γ, from force constants by displacements in r²SCAN", "program": "The DFT code, with our own scripts for the modes and their symmetries", "known_error": "In our tests on 11 magnets with a gap, ten of them with a U, half of 62 measured Raman lines were met within 1.2%, and nine in ten within 3.8%; none of those crystals had an imaginary mode at Γ."}, "notes": ["Only a few kinds of bond are examined in naming a mode's motion, so it may also stretch others.", "The magnetic order has less symmetry than the atoms, and the modes are averaged over its domains, so any splitting that it causes is left out.", "Scattering by magnons is left out.", "A negative frequency is an imaginary one.", "The values leave out spin–orbit coupling.", "The remaining notes are on the crystal's structure and ground state.", "The measured crystal that matches it was made under high pressure, and may be only metastable at normal pressure.", "r²SCAN binds monovalent Cu in oxides too weakly against divalent Cu and the metal, by about 0.1 eV for each Cu atom in our test against measurement. So it makes Cu₂O unstable against CuO and Cu, though the real one is stable.", "A non-collinear magnetic order, of which none was calculated, may be lower.", "r²SCAN can choose the wrong magnetic order, or give one to a crystal that really has none."], "caution": "Some of these results are doubtful; see the notes after them.", "structure": {"cell": {"a": 7.503}, "sites": [["Ca", "2a", 0, 0, 0], ["Cu", "6b", 0, 0.5, 0.5], ["Pt", "8c", 0.25, 0.25, 0.25], ["O", "24g", 0, 0.1687, 0.3062]], "relaxed_in": "r²SCAN", "starting_structure": "a measured one from the Crystallography Open Database"}, "values": {"lines_allowed_by_symmetry": 8, "strongest_line_cm-1": null, "strongest_line_percent_of_area": null, "strongest_line_efficiency_1e-9_per_cm_per_sr": null, "total_efficiency_1e-9_per_cm_per_sr": null, "lines": [{"frequency_cm-1": -72, "symmetry": "Tg", "kinetic_energy_and_motion": "O 100%"}, {"frequency_cm-1": 243, "symmetry": "Eg", "kinetic_energy_and_motion": "O 100%"}, {"frequency_cm-1": 331, "symmetry": "Ag", "kinetic_energy_and_motion": "O 100%"}, {"frequency_cm-1": 483, "symmetry": "Tg", "kinetic_energy_and_motion": "O 100%; stretches Cu–O"}, {"frequency_cm-1": 532, "symmetry": "Ag", "kinetic_energy_and_motion": "O 100%; stretches Cu–O"}, {"frequency_cm-1": 583, "symmetry": "Eg", "kinetic_energy_and_motion": "O 100%; stretches Cu–O"}, {"frequency_cm-1": 644, "symmetry": "Tg", "kinetic_energy_and_motion": "O 100%; stretches Pt–O"}, {"frequency_cm-1": 654, "symmetry": "Tg", "kinetic_energy_and_motion": "O 100%; stretches Pt–O"}], "optical_modes_by_where_symmetry_allows_them": {"Raman": "2Ag + 2Eg + 4Tg", "infrared": "11Tu", "neither Raman nor infrared": "2Au + 2Eu"}}, "ground_state": {"method": "r²SCAN", "program": "dft", "energy_above_hull_meV_per_atom": 38, "magnetic_order": "antiferromagnetic"}, "notes_on_the_results": {"notes": ["The lines' areas aren't calculated. The DFT code gives a magnet's only in a GGA, and in PBEsol without a U this one has no gap, or almost none.", "An imaginary frequency means that in r²SCAN the crystal would distort along that vibration. Moving the atoms along the vibration at 72i cm⁻¹ would lower the space group to R-3 or C2/m, or further, depending on how its components are combined.", "Its harmonic spectrum, by frozen waves, has a mode of 73i cm⁻¹ at Γ, so the crystal may distort at 0 K, and all of this is for the undistorted structure.", "The remaining notes are on the crystal's structure and ground state.", "Without a U, the gap in r²SCAN of a compound with moments on an open d shell can be several times too narrow."]}, "run_times": {"this_property": ["r²SCAN finite-difference Γ-point phonons with their ground state (40 atoms, 96 k-points, spin-polarised): 5.7 h on 16 vCPUs (AMD EPYC).", "PBEsol single point (40 atoms, 30 k-points, spin-polarised): 18 s on 16 vCPUs (AMD EPYC).", "Together these used 91 vCPU-hours."]}}